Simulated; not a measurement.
{"step": "SiHCl3* → SiCl3* + H*", "covered_by": "Cl*, 12 in the cell, or 7.9 a nm²", "face": "TaSi₂(10-12)", "about": "Part of a network of reactions for the thermal atomic layer deposition of TaSi2 on itself. The slab was cut from the crystal at rev-vdW-DF2's lattice (a = 4.800, c = 6.586 Å), and is 7.6 Å thick, with its lowest 52% of atoms held and Si outermost. In rev-vdW-DF2 it had the lowest surface energy of 24 endings of 6 low-index faces that aren't polar, each in its smallest cell, at chemical potentials midway between those of the film's equilibria with its two neighbouring solids. In rev-vdW-DF2's tests of this slab with Cl, CO and an adatom, a finer k-mesh than the energies' moved an energy of adsorption by up to 0.009 eV (0.6%), a wider cell (where the site was the same) by 0.01 eV (0.7%), and more held layers by 0.06 eV (3.8%), where the percentages are of those energies' mean size.", "method": "Plane-wave PAW DFT in our DFT code. rev-vdW-DF2 made the structures and vibrations, from starts that learned potentials proposed, and r²SCAN+rVV10, optB88-vdW and RPBE are single points on those structures. optB88-vdW is close kin to rev-vdW-DF2, so their agreement shows little. RPBE has no dispersion, so it binds large fragments too weakly, to the slab and to each other. A star marks what is adsorbed. Energies are electronic, with no zero-point energy unless they say so. PET-MAD ran with D3 dispersion. The slab is Ta27Si60, with its lowest 45 atoms held, in a cell of 1.53 nm² by 25 Å, with a dipole correction. Its k-mesh is 2×2 shifted for structures and 3×3 shifted for energies, which are extrapolated from a Gaussian smearing of 0.2 eV. Each energy had a search for lower electronic states. rev-vdW-DF2's also tested for a magnet, and the other methods have spin only where it found one. In a bond or a structure the slab's atoms are marked (s) and the layer's (l), and z is from the slab's highest atom under the layer alone. Atoms count as bonded within 1.22 times the sum of their covalent radii plus 0.1 Å, and hollows of different stacking aren't told apart. Wavenumbers are with the slab held still, so by the reduced mass the stretch of a bond to one of its atoms is too low, by up to about half where that atom is much the lighter. The layer is held still too, so the stretch of a heavy atom's bond to one of its light atoms can be several times too low. The layer's copies are spectators, and whatever the equation names is added to them. Every structure has that same count, which stay whole on the slab but are arranged anew, and its energy is taken against the layer alone, as its own search arranged it, which needn't be the lowest way. What is added can squeeze the spectators into the rest of a small cell, which can cost more than on a wide face at this coverage. Only a metal atom that is added, bare or in a complex, may bond to spectators, and not if one of its ligands is their like. Any other bond to one counts as another species, and so as another step. Whether such a layer would form, or last at a process's temperature, isn't tested here. Each reactant and product is at its lowest found, in a cell of its own with the whole layer. But SiHCl3* was sought by landing the free molecule, so a lower form may lie behind a barrier. A path may pass through such a form, and the values still count from the given one.", "the_layer_alone_in_rev-vdW-DF2": {"copies_by_their_bonds": {"Cl to 1 Si and 1 Ta": 6, "Cl to 1 Si": 5, "Cl to 2 Ta": 1}, "it_rebuilds_the_face": "It moves atoms of the slab by up to about 1.3 Å."}, "search": "The learned potential PET-MAD began 18 scans and 40 guesses with the bonds half made, tried tops in 96 further arrangements of the spectators, and refined the lowest. DFT tried 2 of its lowest paths, and a lower one may exist. Moves between sites, of the spectators too, are taken to be faster than the step.", "known_errors": ["Against 15 barriers of small molecules on Ru, Rh, Ir and NiAl, derived from measurements (three are those of functionals that match molecular beams, one of them RPBE), the mean absolute error was 0.41 eV (46% of the mean size) in rev-vdW-DF2, 0.50 (55%) in r²SCAN+rVV10, 0.35 (39%) in optB88-vdW and 0.16 (18%) in RPBE. On average rev-vdW-DF2 put the 7 from the gas 0.56 eV (77%) too low, the 5 splittings on the surface 0.29 eV (31%) too low and the 3 recombinations 0.28 eV (22%) too high. In rev-vdW-DF2, 29 differences between them of over 0.2 eV (0.87 on average) were 58% off, and 86% had the right sign. So rev-vdW-DF2 missed our pass mark (0.2 eV and 25%, with differences under 50% off and 85% right in sign). RPBE met it. Trends between faces are barely tested. No measured case had a halogen, a precursor or a large ligand, or was on Mo or a silicide.", "That check is of clean faces. Among spectators only two values were checked, water's binding among O on Ru and CO's barrier to burning among O on Rh (with 0.44 of a layer, against the measured 0.5), and the mean absolute error was 0.18 eV (20% of the mean size) in rev-vdW-DF2, 0.33 (37%) in r²SCAN+rVV10, 0.18 (21%) in optB88-vdW and 0.27 (30%) in RPBE. These are too few for a pass.", "A lower arrangement may exist. A fragment that is no step's reactant has seldom had such a start.", "Of 161 random states and tops on covered faces, a search twice as long from another seed found one lower by over 0.1 eV for 29 (18%), by 1.12 eV at most, and only a higher one for 25. It found one for 1 of the 2 that had none.", "In 14 random cases with no spin in the narrower cells, VASP's r²SCAN+rVV10 gave the saddles' heights over their two ends within 0.008 eV of this program's on average (1.0% of their mean size), and 0.04 eV at worst."], "outcome": "The top is a saddle that was converged on DFT's forces, with a negative curvature along its mode. DFT relaxations from its two sides gave the structures before and after it. Those could stop at 0.05 eV/Å, so either may be a shelf and no true minimum.", "top_above_the_reactants_eV": {"covered": {"r²SCAN+rVV10": 1.81, "optB88-vdW": 1.51, "RPBE": 2.59}}, "top_above_the_free_molecule_eV": {"covered": {"r²SCAN+rVV10": 1.49, "optB88-vdW": 1.09, "RPBE": 2.79, "signs": "agree"}}, "rates": {"about": "By transition-state theory, at kT/h over the highest in free energy of the top and the two sides, with no tunnelling, diffusion or count of equivalent paths. Where two fragments meet, a constant is per site, and is to be multiplied by both coverages. The adsorbate's atoms vibrate harmonically on a rigid slab, with imaginary modes and those under 50 cm⁻¹ raised to that, which understates the entropy of what is loosely bound. They leave out the layer's own vibrations and the entropy of its arrangements. The products apart have no energy here, so no rise to them is counted.", "°C": [200, 300, 400], "forward": {"rev-vdW-DF2_zero_point_change_to_the_top_eV": -0.1, "rev-vdW-DF2_prefactor_over_the_top_at_300_°C_per_s": "6.8e+11", "log10_rate_constant_per_s": {"rev-vdW-DF2": [-3.1, -0.4, 1.4], "r²SCAN+rVV10": [-6.4, -3.2, -0.9], "optB88-vdW": [-3.1, -0.5, 1.4], "RPBE": [-14.7, -10.0, -6.8], "range": [11.6, 9.6, 8.2], "range_without_RPBE": [3.3, 2.8, 2.3]}}, "from_the_gas": {"about": "Of an ideal gas that is trapped at every collision, and then either leaves or takes this step, on 15 sites a nm². It assumes a free way to where the path begins, which may be a ready hole in the layer, so the real chance may be orders of magnitude lower.", "collisions_per_site_and_s_at_10_Pa": [6900.0, 6300.0, 5800.0], "log10_chance_per_collision_if_the_way_in_is_free": {"rev-vdW-DF2": [-16.5, -14.2, -12.6], "r²SCAN+rVV10": [-19.6, -16.8, -14.7], "optB88-vdW": [-15.3, -13.2, -11.7], "RPBE": [-33.4, -28.2, -24.5], "range": [18.1, 15.0, 12.8], "range_without_RPBE": [4.3, 3.6, 3.0]}}}, "in_rev-vdW-DF2": {"apart": {"SiHCl3*": "it lies clear of the slab"}, "along_the_path": {"before": {"eV_against_the_top_on_the_structures_mesh": -0.66, "parting_Si2–H3_Å": 1.48, "bonded": "no bond to the slab"}, "top": {"eV_against_the_top_on_the_structures_mesh": 0.0, "parting_Si2–H3_Å": 1.66, "bonded": "Si to 1 Si"}, "after": {"eV_against_the_top_on_the_structures_mesh": -0.73, "parting_Si2–H3_Å": 2.9, "bonded": "Si to 1 Si; H to 1 Si"}}, "at_the_top": {"bonds_to_the_slab_Å": {"Si2–Si(s)": [2.78]}, "own_bonds_Å": {"Cl1–Si2": 2.07, "Si2–H3": 1.66, "Si2–Cl4": 2.09, "Si2–Cl5": 2.06}, "bader_charge_e": -0.22, "bader_charges_e": {"Cl1": -0.71, "Si2": 2.37, "H3": -0.46, "Cl4": -0.7, "Cl5": -0.72}, "work_function_eV": {"the_layer_alone": 5.36, "with_it": 5.58}, "wavenumbers_cm-1": "290i 42 55 67 82 98 145 176 188 338 504 537 588 829 931", "to_the_nearest_spectators_Å": ["Cl5–Cl(l) 3.30", "Cl5–Cl(l) 3.45", "Cl4–Cl(l) 3.46"], "structure_Å": "Cl1 0.00 0.00 3.49; Si2 1.63 0.40 2.29; H3 1.06 -0.32 0.91; Cl4 2.31 2.24 2.99; Cl5 3.11 -0.93 2.80; Si(s) 2.08 1.54 -0.21; Cl(l) 3.04 -3.58 0.84; Cl(l) 5.79 -2.09 0.95; Cl(l) 1.28 5.38 1.96"}}, "notes": ["On the clean face's lowest proposed path DFT found no saddle, as it only falls towards the products, so there is no top to compare.", "In RPBE the reactant lies above the free molecule at this structure, so barriers and rates from that state mean little there."], "doubts": ["Some of these results are doubtful; see the notes after them."], "notes_on_the_results": {"doubts": ["SiHCl3*, with the layer, moves an atom of the slab by about 1.27 Å, so it doesn't simply lie on the face as that was cut.", "In rev-vdW-DF2 3 of 5 starts of SiHCl3* on the clean face didn't stay as they were. The lowest of those became SiCl3* + H*, 0.55 eV below the given state, which may be short-lived.", "The top, with the layer, moves an atom of the slab by about 1.6 Å, so it doesn't simply lie on the face as that was cut."]}, "run_times": ["a search for a fragment's layers with the learned potential PET-MAD (108 atoms): 3,490 s on 16 vCPUs (AMD EPYC).", "anneals by molecular dynamics, and relaxations with a learned potential, and not DFT (99 atoms): 97 s on one shared H100.", "relaxations with a learned potential, and not DFT (99 atoms): 2 s on one shared H100.", "rev-vdW-DF2 relaxation of a slab in our DFT code, 5 runs (99 atoms): 101 to 229 s each on 16 vCPUs (AMD EPYC, Intel Xeon).", "rev-vdW-DF2 single point on a slab in our DFT code, with a search for lower electronic states, 3 runs (99 to 104 atoms): 71 to 381 s each on 16 vCPUs (AMD EPYC, Intel Xeon).", "a search for a fragment's poses with the learned potential PET-MAD (92 atoms): 491 s on 16 vCPUs (AMD EPYC).", "a search for a step's saddles with the learned potential PET-MAD, 2 runs (92 to 104 atoms): 1,798 to 2,209 s each on 16 vCPUs (AMD EPYC).", "a search for a fragment's poses among spectators with the learned potential PET-MAD (104 atoms): 848 s on 16 vCPUs (AMD EPYC).", "rev-vdW-DF2 search for a saddle and its ends in our DFT code, with the learned potential PET-MAD choosing the steps (104 atoms): 1,471 s on 16 vCPUs (Intel Xeon).", "r²SCAN+rVV10 single point on a slab in our DFT code, with a search for lower electronic states, 2 runs (99 to 104 atoms): 283 to 325 s each on 16 vCPUs (AMD EPYC, Intel Xeon).", "optB88-vdW single point on a slab in our DFT code, with a search for lower electronic states, 2 runs (99 to 104 atoms): 110 to 117 s each on 16 vCPUs (AMD EPYC, Intel Xeon).", "RPBE single point on a slab in our DFT code, with a search for lower electronic states, 2 runs (99 to 104 atoms): 57 to 86 s each on 16 vCPUs (AMD EPYC, Intel Xeon).", "rev-vdW-DF2 force constants of an adsorbate by finite differences in our DFT code (104 atoms): 667 s on 16 vCPUs (AMD EPYC)."]}